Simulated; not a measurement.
{"material": "amorphous Al₀.₈Ta₀.₂O₁.₇ on Ga₂AsP", "family": "amorphous insulators on silicon, germanium and other cubic channels", "design": {"channel": "Ga2AsP", "host": "Al", "guest": "Ta", "share": 0.2, "nitrogen": 0}, "what": "one periodic stack of amorphous Al₀.₈Ta₀.₂O₁.₇ and Ga₂AsP(001), with two interfaces", "formula": "Al40Ga48Ta10As20O97P20", "method": "A stack is periodic, with two abrupt interfaces on Ga₂AsP(001), and has no native oxide, interlayer, hydrogen or fixed charge. Both of the channel's faces end in Ga. The insulator has just enough extra anions to take the electrons of the faces' cut bonds. The channel is an unstrained, ordered cell of eight atoms, and not a random alloy. The insulator was melted and quenched between the faces by the learned potential PET-MAD, with every mass set to 25 u, under restraints that keep the channel whole, its back bonds free of anions, the anions apart and the film unpolarised. Then r²SCAN relaxed it for up to about eight steps at one k-point, with the channel's inner planes held, and lined up the two sides by the potentials at their atoms. The insulator's edges are medians over 6 cells of the glass alone, which PET-MAD quenched and r²SCAN relaxed. They are from PBE0 with 1/ε∞ of exact exchange, in one snapshot of PET-MAD's zero-point and 300 K vibrations. The channel's edges are HSE06's at r²SCAN's lattice, with the valence edge raised as spin–orbit coupling raises r²SCAN's. The code is our DFT code, but for the channel's lattice and spin–orbit shift and the glass's ε∞, which are VASP's.", "check_against_measurements": {"summary": "This method failed its check, against internal photoemission from one group on 12 channels and photoemission from seven groups on silicon. Between channels, a change in the insulator's conduction edge over the channel's valence edge was 0.68 eV off (root mean square), where 0.5 was allowed and predicting no change gives 0.70. A change of insulator was 0.69 eV off for electrons, against 0.64, and 0.87 for holes, against 0.92. Without silica, both were about twice as far off as predicting no change. Against internal photoemission, the conduction edges of insulators other than silica lay 0.5 eV too low on silicon, on average, and 0.5 eV too high on germanium. Barriers for holes were 0.7 eV too high on average, and Al₂O₃'s and HfO₂'s on silicon 0.9 to 2.3 eV too high. Nine of the alloy channels weren't compared, SiGe among them. The channel's gap, which the barrier for electrons subtracts, is unchecked, as are the density, the permittivity and the bonds.", "properties": {}}, "caveats": ["The potential feels no long-range field, and it sets where the ions near the interface end up, and so the interface's dipole. Melting eight pairs again in r²SCAN moved their mean barriers by up to 0.7 eV, and the standard errors leave that out.", "A stack has a gap if r²SCAN gives it over 0.3 eV at its one k-point. The others are averaged in, and the mean is unsound if they are the majority.", "By our own rule, a cell is partly crystallised if its cations' strongest Bragg peak is over half a perfect crystal's. Glassy ones have 0.15 to 0.4 of it, and some lie between.", "The hybrid's gaps of these glasses can miss those of real films by about 2 eV either way. Silica's is 9.9 eV against a measured 8.9 (Afanas'ev and Stesmans, 2000)."], "this_stack": {"electron_barrier_ev": 2.262, "hole_barrier_ev": 3.016, "r2scan_gap_at_one_k_point_ev": 1.945}, "mean_of_all_stacks": {"electron_barrier_ev": 1.848, "hole_barrier_ev": 3.433, "percent_with_a_gap": 100.0}, "partly_crystallised": false, "strongest_bragg_peak_of_the_cations": 0.253, "mean_atom_of_the_channel_faces": {"bonds_to_insulator_anions": 2.0, "bonds_to_insulator_cations": 0.312, "bonds_along_the_face": 0.0, "share_with_under_four_bonds": 0.062}, "largest_force_left_ev_angstrom": 0.113, "quench_ps": 14.1, "structure_from_learned_potential": {"lattice_angstrom": [[11.115, 0.0, 0.0], [0.0, 11.115, 0.0], [0.0, 0.0, 31.355]], "sites_fractional": [["Ga", 0.991, 0.0024, 0.4353], ["Ga", 0.2203, 0.2209, 0.4398], ["Ga", 0.9931, 0.4865, 0.4424], ["Ga", 0.2787, 0.7703, 0.4398], ["Ga", 0.4856, 0.9634, 0.4286], ["Ga", 0.7717, 0.2706, 0.441], ["Ga", 0.5039, 0.4963, 0.4457], ["Ga", 0.7209, 0.7055, 0.4537], ["P", 0.1257, 0.372, 0.3988], ["As", 0.3763, 0.1253, 0.3983], ["P", 0.1292, 0.8744, 0.3995], ["As", 0.378, 0.6189, 0.3984], ["P", 0.6226, 0.3711, 0.4003], ["As", 0.871, 0.1323, 0.3933], ["P", 0.6405, 0.8599, 0.4003], ["As", 0.8749, 0.6296, 0.4024], ["Ga", 0.0058, 0.2523, 0.3525], ["Ga", 0.2439, 0.9984, 0.3535], ["Ga", 0.0046, 0.7495, 0.3558], ["Ga", 0.2451, 0.5, 0.3547], ["Ga", 0.5089, 0.2524, 0.3541], ["Ga", 0.7444, 0.9986, 0.3541], ["Ga", 0.5059, 0.747, 0.3545], ["Ga", 0.7461, 0.501, 0.3568], ["P", 0.125, 0.125, 0.3102], ["As", 0.375, 0.375, 0.3102], ["P", 0.125, 0.625, 0.3102], ["As", 0.375, 0.875, 0.3102], ["P", 0.625, 0.125, 0.3102], ["As", 0.875, 0.375, 0.3102], ["P", 0.625, 0.625, 0.3102], ["As", 0.875, 0.875, 0.3102], ["Ga", 0.0044, 0.0, 0.2659], ["Ga", 0.2456, 0.25, 0.2659], ["Ga", 0.0044, 0.5, 0.2659], ["Ga", 0.2456, 0.75, 0.2659], ["Ga", 0.5044, 0.0, 0.2659], ["Ga", 0.7456, 0.25, 0.2659], ["Ga", 0.5044, 0.5, 0.2659], ["Ga", 0.7456, 0.75, 0.2659], ["P", 0.125, 0.375, 0.2216], ["As", 0.375, 0.125, 0.2216], ["P", 0.125, 0.875, 0.2216], ["As", 0.375, 0.625, 0.2216], ["P", 0.625, 0.375, 0.2216], ["As", 0.875, 0.125, 0.2216], ["P", 0.625, 0.875, 0.2216], ["As", 0.875, 0.625, 0.2216], ["Ga", 0.0044, 0.25, 0.1772], ["Ga", 0.2456, 0.0, 0.1772], ["Ga", 0.0044, 0.75, 0.1772], ["Ga", 0.2456, 0.5, 0.1772], ["Ga", 0.5044, 0.25, 0.1772], ["Ga", 0.7456, 0.0, 0.1772], ["Ga", 0.5044, 0.75, 0.1772], ["Ga", 0.7456, 0.5, 0.1772], ["P", 0.125, 0.125, 0.1329], ["As", 0.375, 0.375, 0.1329], ["P", 0.125, 0.625, 0.1329], ["As", 0.375, 0.875, 0.1329], ["P", 0.625, 0.125, 0.1329], ["As", 0.875, 0.375, 0.1329], ["P", 0.625, 0.625, 0.1329], ["As", 0.875, 0.875, 0.1329], ["Ga", 0.9933, 0.0098, 0.0875], ["Ga", 0.2485, 0.2461, 0.0876], ["Ga", 0.0042, 0.4942, 0.0857], ["Ga", 0.2481, 0.7493, 0.09], ["Ga", 0.5106, 0.9911, 0.089], ["Ga", 0.7564, 0.2431, 0.0909], ["Ga", 0.4976, 0.5074, 0.0897], ["Ga", 0.7541, 0.7453, 0.0886], ["P", 0.1438, 0.377, 0.0399], ["As", 0.3729, 0.107, 0.0429], ["P", 0.1188, 0.871, 0.0479], ["As", 0.3875, 0.6476, 0.0427], ["P", 0.6228, 0.3692, 0.055], ["As", 0.8951, 0.1563, 0.0418], ["P", 0.6507, 0.8878, 0.0454], ["As", 0.8638, 0.6094, 0.0392], ["Ga", 0.0878, 0.2608, 0.9795], ["Ga", 0.2357, 0.9874, 0.9999], ["Ga", 0.024, 0.7226, 0.0066], ["Ga", 0.2598, 0.5211, 0.9998], ["Ga", 0.5275, 0.227, 0.0127], ["Ga", 0.7536, 0.0435, 0.0004], ["Ga", 0.5614, 0.7465, 0.0009], ["Ga", 0.7032, 0.4811, 0.9998], ["O", 0.3477, 0.4916, 0.951], ["O", 0.5927, 0.5931, 0.9766], ["O", 0.5841, 0.416, 0.735], ["Ta", 0.5837, 0.2976, 0.6928], ["O", 0.892, 0.4357, 0.634], ["Al", 0.8634, 0.3421, 0.5202], ["O", 0.2957, 0.321, 0.645], ["Al", 0.6569, 0.7176, 0.5577], ["O", 0.7272, 0.7801, 0.7796], ["O", 0.6735, 0.0718, 0.5691], ["Al", 0.5506, 0.482, 0.7844], ["O", 0.6206, 0.5871, 0.4673], ["Al", 0.0221, 0.4867, 0.6545], ["O", 0.0281, 0.8097, 0.5182], ["O", 0.5495, 0.3523, 0.8224], ["O", 0.5238, 0.2397, 0.5238], ["O", 0.0172, 0.0147, 0.8892], ["Al", 0.0443, 0.9176, 0.5625], ["O", 0.1295, 0.6121, 0.9777], ["O", 0.0921, 0.2621, 0.8552], ["O", 0.6838, 0.2501, 0.8836], ["O", 0.2403, 0.687, 0.8009], ["O", 0.6094, 0.8288, 0.9531], ["O", 0.0246, 0.0684, 0.8045], ["Al", 0.3918, 0.3644, 0.831], ["Al", 0.3122, 0.8121, 0.9119], ["Al", 0.3741, 0.3316, 0.9297], ["Al", 0.6595, 0.1155, 0.8548], ["Al", 0.1319, 0.5149, 0.7416], ["Al", 0.0944, 0.2507, 0.7115], ["O", 0.8668, 0.9866, 0.9609], ["Ta", 0.7087, 0.8707, 0.7312], ["Ta", 0.3822, 0.3226, 0.5318], ["Ta", 0.1272, 0.6243, 0.8386], ["O", 0.9628, 0.1645, 0.7131], ["Ta", 0.3163, 0.161, 0.7575], ["O", 0.4028, 0.8688, 0.4645], ["Al", 0.2201, 0.9004, 0.6528], ["Al", 0.627, 0.6991, 0.8133], ["O", 0.2214, 0.0367, 0.6227], ["O", 0.8726, 0.3916, 0.4644], ["O", 0.4554, 0.1979, 0.9099], ["O", 0.066, 0.4104, 0.7035], ["O", 0.0466, 0.6491, 0.7383], ["O", 0.1071, 0.4795, 0.798], ["O", 0.3087, 0.3764, 0.8783], ["Ta", 0.8919, 0.1293, 0.7769], ["O", 0.439, 0.4225, 0.5783], ["O", 0.5488, 0.9387, 0.7514], ["O", 0.3365, 0.9147, 0.5511], ["Al", 0.4604, 0.8758, 0.7062], ["Al", 0.8748, 0.4262, 0.9244], ["O", 0.2226, 0.4029, 0.5601], ["Al", 0.1075, 0.098, 0.8529], ["Al", 0.0749, 0.4585, 0.5423], ["Al", 0.3936, 0.8054, 0.5197], ["O", 0.6732, 0.9847, 0.8878], ["O", 0.3824, 0.4859, 0.7957], ["O", 0.6066, 0.4016, 0.6471], ["O", 0.7293, 0.2228, 0.6972], ["Al", 0.2717, 0.04, 0.5689], ["O", 0.2242, 0.8983, 0.95], ["Al", 0.3983, 0.0798, 0.8787], ["Al", 0.8726, 0.8586, 0.5115], ["O", 0.1534, 0.2604, 0.7636], ["Al", 0.8337, 0.1098, 0.6844], ["O", 0.7065, 0.7208, 0.8714], ["O", 0.0087, 0.7867, 0.9491], ["O", 0.5114, 0.7254, 0.5386], ["O", 0.8008, 0.0207, 0.7336], ["O", 0.4237, 0.9262, 0.8987], ["Al", 0.4785, 0.9536, 0.8011], ["Al", 0.6698, 0.2014, 0.5421], ["O", 0.7689, 0.2161, 0.4962], ["O", 0.3854, 0.7412, 0.7197], ["O", 0.3609, 0.9629, 0.6762], ["O", 0.1055, 0.8406, 0.6049], ["O", 0.8467, 0.797, 0.7037], ["O", 0.4357, 0.7048, 0.9142], ["Al", 0.1061, 0.1757, 0.5133], ["O", 0.0056, 0.3392, 0.934], ["Al", 0.1181, 0.6815, 0.5136], ["Al", 0.5404, 0.5028, 0.612], ["O", 0.2751, 0.5518, 0.7237], ["O", 0.7499, 0.3295, 0.563], ["Al", 0.0694, 0.6415, 0.9259], ["O", 0.0023, 0.6545, 0.6503], ["Al", 0.6565, 0.4115, 0.8595], ["O", 0.115, 0.5126, 0.887], ["O", 0.8739, 0.9227, 0.4621], ["O", 0.5011, 0.1764, 0.6542], ["Al", 0.1337, 0.6809, 0.6137], ["Al", 0.4843, 0.5612, 0.9336], ["Al", 0.8, 0.4614, 0.5902], ["O", 0.9145, 0.587, 0.9235], ["O", 0.3406, 0.0034, 0.7764], ["O", 0.5118, 0.0737, 0.8363], ["O", 0.3343, 0.2326, 0.8098], ["O", 0.5539, 0.4499, 0.9022], ["O", 0.254, 0.2295, 0.499], ["O", 0.6662, 0.5423, 0.8213], ["O", 0.5297, 0.8254, 0.8317], ["O", 0.1017, 0.8924, 0.6928], ["O", 0.8306, 0.0224, 0.6412], ["Al", 0.7645, 0.9687, 0.5941], ["Al", 0.3632, 0.6313, 0.7669], ["O", 0.0884, 0.1228, 0.4603], ["O", 0.2496, 0.0603, 0.8663], ["Ta", 0.0043, 0.7597, 0.6971], ["O", 0.8097, 0.4556, 0.8736], ["O", 0.4075, 0.5564, 0.6393], ["O", 0.6412, 0.1491, 0.9758], ["O", 0.5207, 0.644, 0.7753], ["Al", 0.3338, 0.6386, 0.6799], ["O", 0.1242, 0.0496, 0.5457], ["O", 0.9195, 0.2912, 0.788], ["O", 0.4526, 0.2154, 0.7314], ["O", 0.7145, 0.8216, 0.5919], ["O", 0.1173, 0.6151, 0.5633], ["O", 0.7654, 0.1048, 0.8137], ["O", 0.6053, 0.8298, 0.6872], ["O", 0.2255, 0.1646, 0.6986], ["O", 0.2469, 0.7387, 0.6497], ["O", 0.7597, 0.7479, 0.5098], ["O", 0.4043, 0.4233, 0.4847], ["Al", 0.1517, 0.3551, 0.8977], ["O", 0.1821, 0.7253, 0.8894], ["O", 0.6702, 0.5671, 0.5861], ["O", 0.4965, 0.3314, 0.9694], ["O", 0.0802, 0.5411, 0.489], ["O", 0.3451, 0.1767, 0.58], ["O", 0.9659, 0.6684, 0.8419], ["Al", 0.0663, 0.3253, 0.8046], ["Al", 0.8338, 0.6169, 0.8723], ["Ta", 0.0208, 0.9594, 0.9433], ["O", 0.2612, 0.7238, 0.4965], ["Ta", 0.338, 0.1608, 0.6455], ["O", 0.9116, 0.4811, 0.5488], ["O", 0.2227, 0.2835, 0.9437], ["O", 0.1665, 0.5212, 0.6335], ["O", 0.0197, 0.298, 0.5274], ["Al", 0.611, 0.2694, 0.9337], ["O", 0.7509, 0.381, 0.9562], ["Al", 0.2953, 0.4472, 0.6109], ["O", 0.8921, 0.9527, 0.5566], ["O", 0.1004, 0.0857, 0.9772], ["Ta", 0.5888, 0.8448, 0.8947]]}, "structure_after_r2scan": {"lattice_angstrom": [[11.115, 0.0, 0.0], [0.0, 11.115, 0.0], [0.0, 0.0, 31.355]], "sites_fractional": [["Ga", 0.9883, 0.003, 0.4355], ["Ga", 0.218, 0.2214, 0.4401], ["Ga", 0.9911, 0.4863, 0.4423], ["Ga", 0.2765, 0.7733, 0.4399], ["Ga", 0.4864, 0.9661, 0.4299], ["Ga", 0.7678, 0.2729, 0.4408], ["Ga", 0.4991, 0.4978, 0.4466], ["Ga", 0.7167, 0.7076, 0.4531], ["P", 0.1245, 0.3721, 0.3988], ["As", 0.375, 0.1259, 0.3989], ["P", 0.1269, 0.8756, 0.3997], ["As", 0.3752, 0.621, 0.3988], ["P", 0.619, 0.373, 0.4005], ["As", 0.8686, 0.1337, 0.3935], ["P", 0.6383, 0.8607, 0.4], ["As", 0.8732, 0.6301, 0.4027], ["Ga", 0.0053, 0.2517, 0.3527], ["Ga", 0.2436, 0.9982, 0.3537], ["Ga", 0.0036, 0.7486, 0.3559], ["Ga", 0.2446, 0.5001, 0.3547], ["Ga", 0.5082, 0.252, 0.3542], ["Ga", 0.744, 0.9987, 0.3541], ["Ga", 0.5046, 0.7465, 0.3547], ["Ga", 0.7451, 0.5007, 0.3571], ["P", 0.125, 0.125, 0.3102], ["As", 0.375, 0.375, 0.3102], ["P", 0.125, 0.625, 0.3102], ["As", 0.375, 0.875, 0.3102], ["P", 0.625, 0.125, 0.3102], ["As", 0.875, 0.375, 0.3102], ["P", 0.625, 0.625, 0.3102], ["As", 0.875, 0.875, 0.3102], ["Ga", 0.0044, 0.0, 0.2659], ["Ga", 0.2456, 0.25, 0.2659], ["Ga", 0.0044, 0.5, 0.2659], ["Ga", 0.2456, 0.75, 0.2659], ["Ga", 0.5044, 0.0, 0.2659], ["Ga", 0.7456, 0.25, 0.2659], ["Ga", 0.5044, 0.5, 0.2659], ["Ga", 0.7456, 0.75, 0.2659], ["P", 0.125, 0.375, 0.2216], ["As", 0.375, 0.125, 0.2216], ["P", 0.125, 0.875, 0.2216], ["As", 0.375, 0.625, 0.2216], ["P", 0.625, 0.375, 0.2216], ["As", 0.875, 0.125, 0.2216], ["P", 0.625, 0.875, 0.2216], ["As", 0.875, 0.625, 0.2216], ["Ga", 0.0044, 0.25, 0.1772], ["Ga", 0.2456, 0.0, 0.1772], ["Ga", 0.0044, 0.75, 0.1772], ["Ga", 0.2456, 0.5, 0.1772], ["Ga", 0.5044, 0.25, 0.1772], ["Ga", 0.7456, 0.0, 0.1772], ["Ga", 0.5044, 0.75, 0.1772], ["Ga", 0.7456, 0.5, 0.1772], ["P", 0.125, 0.125, 0.1329], ["As", 0.375, 0.375, 0.1329], ["P", 0.125, 0.625, 0.1329], ["As", 0.375, 0.875, 0.1329], ["P", 0.625, 0.125, 0.1329], ["As", 0.875, 0.375, 0.1329], ["P", 0.625, 0.625, 0.1329], ["As", 0.875, 0.875, 0.1329], ["Ga", 0.9922, 0.0116, 0.0875], ["Ga", 0.2459, 0.2479, 0.0874], ["Ga", 0.0024, 0.4957, 0.0855], ["Ga", 0.246, 0.7505, 0.0897], ["Ga", 0.5083, 0.9931, 0.0889], ["Ga", 0.7535, 0.2459, 0.0906], ["Ga", 0.4958, 0.5094, 0.0897], ["Ga", 0.7516, 0.7473, 0.0883], ["P", 0.1391, 0.3787, 0.0398], ["As", 0.3673, 0.1067, 0.0425], ["P", 0.1145, 0.8707, 0.0478], ["As", 0.383, 0.6472, 0.0417], ["P", 0.6185, 0.3708, 0.0543], ["As", 0.8923, 0.1581, 0.0414], ["P", 0.6466, 0.8885, 0.0449], ["As", 0.8587, 0.6091, 0.0387], ["Ga", 0.0774, 0.2622, 0.9797], ["Ga", 0.2276, 0.988, 0.9994], ["Ga", 0.0177, 0.724, 0.0057], ["Ga", 0.2531, 0.5213, 0.9984], ["Ga", 0.5205, 0.2285, 0.0125], ["Ga", 0.7478, 0.0446, 0.0007], ["Ga", 0.552, 0.7494, 0.0002], ["Ga", 0.6959, 0.4847, 0.9989], ["O", 0.3397, 0.4912, 0.9495], ["O", 0.5858, 0.5962, 0.9755], ["O", 0.5541, 0.4041, 0.7348], ["Ta", 0.565, 0.2977, 0.6886], ["O", 0.8823, 0.4385, 0.634], ["Al", 0.8582, 0.3441, 0.5199], ["O", 0.296, 0.3269, 0.6468], ["Al", 0.6503, 0.7194, 0.5568], ["O", 0.7144, 0.7825, 0.7804], ["O", 0.6686, 0.072, 0.5668], ["Al", 0.5365, 0.4809, 0.7835], ["O", 0.6177, 0.5885, 0.467], ["Al", 0.0113, 0.4928, 0.6542], ["O", 0.0235, 0.8128, 0.5179], ["O", 0.5383, 0.3511, 0.8221], ["O", 0.5187, 0.2458, 0.5243], ["O", 0.006, 0.0165, 0.8893], ["Al", 0.0393, 0.9212, 0.5619], ["O", 0.1217, 0.612, 0.9768], ["O", 0.0768, 0.2649, 0.8545], ["O", 0.6716, 0.2524, 0.8834], ["O", 0.2276, 0.6902, 0.8002], ["O", 0.5937, 0.8349, 0.9523], ["O", 0.0016, 0.0701, 0.8049], ["Al", 0.3804, 0.3637, 0.8294], ["Al", 0.3005, 0.8106, 0.9115], ["Al", 0.3654, 0.3299, 0.9288], ["Al", 0.6388, 0.1203, 0.8542], ["Al", 0.1207, 0.5191, 0.7408], ["Al", 0.0705, 0.2547, 0.7111], ["O", 0.8609, 0.9859, 0.9617], ["Ta", 0.6965, 0.8689, 0.731], ["Ta", 0.3759, 0.3256, 0.5326], ["Ta", 0.1161, 0.6258, 0.8377], ["O", 0.9383, 0.1709, 0.7136], ["Ta", 0.29, 0.1559, 0.7529], ["O", 0.4012, 0.8701, 0.4646], ["Al", 0.2085, 0.9068, 0.6535], ["Al", 0.6113, 0.6993, 0.8117], ["O", 0.2215, 0.0416, 0.6227], ["O", 0.8683, 0.3938, 0.464], ["O", 0.4428, 0.1945, 0.9099], ["O", 0.0522, 0.4153, 0.7036], ["O", 0.0408, 0.6552, 0.7364], ["O", 0.0941, 0.4812, 0.7968], ["O", 0.2975, 0.3676, 0.8767], ["Ta", 0.8713, 0.1352, 0.7768], ["O", 0.4301, 0.4297, 0.5785], ["O", 0.5362, 0.9404, 0.752], ["O", 0.3326, 0.9213, 0.5505], ["Al", 0.4477, 0.8776, 0.7076], ["Al", 0.8649, 0.4274, 0.9231], ["O", 0.2139, 0.4063, 0.5611], ["Al", 0.0898, 0.101, 0.8519], ["Al", 0.069, 0.4617, 0.5423], ["Al", 0.3879, 0.809, 0.5199], ["O", 0.6557, 0.9871, 0.886], ["O", 0.3717, 0.4932, 0.7983], ["O", 0.5976, 0.4092, 0.6464], ["O", 0.7079, 0.2212, 0.6974], ["Al", 0.2683, 0.0468, 0.5689], ["O", 0.2144, 0.8981, 0.9495], ["Al", 0.3822, 0.0797, 0.8786], ["Al", 0.8672, 0.8602, 0.5116], ["O", 0.1301, 0.2548, 0.7636], ["Al", 0.8134, 0.1096, 0.6848], ["O", 0.693, 0.7217, 0.8713], ["O", 0.9997, 0.7863, 0.9484], ["O", 0.5034, 0.7256, 0.5391], ["O", 0.7836, 0.0212, 0.7338], ["O", 0.4071, 0.9261, 0.8968], ["Al", 0.4608, 0.9548, 0.8006], ["Al", 0.6641, 0.2047, 0.5418], ["O", 0.7634, 0.2186, 0.496], ["O", 0.3702, 0.7445, 0.7207], ["O", 0.3475, 0.9673, 0.6791], ["O", 0.1001, 0.8464, 0.605], ["O", 0.8372, 0.7965, 0.7051], ["O", 0.4248, 0.7059, 0.9139], ["Al", 0.1013, 0.1781, 0.5133], ["O", 0.9956, 0.3412, 0.9338], ["Al", 0.1134, 0.6843, 0.5135], ["Al", 0.5312, 0.5112, 0.6114], ["O", 0.2664, 0.5507, 0.7242], ["O", 0.7447, 0.3318, 0.5628], ["Al", 0.0596, 0.6415, 0.9252], ["O", 0.9903, 0.6594, 0.6485], ["Al", 0.644, 0.4135, 0.8589], ["O", 0.1069, 0.5129, 0.8859], ["O", 0.8696, 0.9252, 0.4622], ["O", 0.4999, 0.1772, 0.6462], ["Al", 0.1245, 0.6855, 0.6138], ["Al", 0.4756, 0.563, 0.933], ["Al", 0.7927, 0.4644, 0.5896], ["O", 0.9045, 0.5875, 0.9227], ["O", 0.3231, 0.0028, 0.775], ["O", 0.4926, 0.0755, 0.8355], ["O", 0.3315, 0.2418, 0.7995], ["O", 0.5438, 0.4529, 0.9015], ["O", 0.249, 0.2322, 0.499], ["O", 0.6509, 0.5431, 0.8204], ["O", 0.5119, 0.8233, 0.8306], ["O", 0.088, 0.902, 0.6927], ["O", 0.8149, 0.0223, 0.6417], ["Al", 0.7558, 0.9695, 0.5933], ["Al", 0.3521, 0.6335, 0.7668], ["O", 0.0862, 0.1235, 0.4602], ["O", 0.2355, 0.0702, 0.8627], ["Ta", 0.9954, 0.7654, 0.6955], ["O", 0.7975, 0.4585, 0.8728], ["O", 0.3984, 0.5648, 0.6392], ["O", 0.6366, 0.152, 0.9763], ["O", 0.5116, 0.6421, 0.7717], ["Al", 0.3215, 0.6412, 0.6805], ["O", 0.119, 0.0535, 0.5463], ["O", 0.9008, 0.2967, 0.7885], ["O", 0.4134, 0.2057, 0.7163], ["O", 0.7062, 0.8228, 0.5913], ["O", 0.1107, 0.6197, 0.5635], ["O", 0.7421, 0.1127, 0.8123], ["O", 0.5907, 0.8297, 0.6875], ["O", 0.1943, 0.1653, 0.696], ["O", 0.231, 0.7429, 0.6523], ["O", 0.7533, 0.7504, 0.5095], ["O", 0.3969, 0.4256, 0.4847], ["Al", 0.1412, 0.3546, 0.8973], ["O", 0.1713, 0.7256, 0.8887], ["O", 0.6635, 0.57, 0.5852], ["O", 0.4889, 0.3315, 0.9686], ["O", 0.076, 0.5435, 0.4891], ["O", 0.3356, 0.186, 0.5798], ["O", 0.9546, 0.6705, 0.8418], ["Al", 0.0483, 0.3286, 0.8043], ["Al", 0.8222, 0.6197, 0.872], ["Ta", 0.014, 0.9596, 0.9431], ["O", 0.2567, 0.7272, 0.4966], ["Ta", 0.3329, 0.1652, 0.6483], ["O", 0.9059, 0.4833, 0.5487], ["O", 0.2122, 0.2868, 0.9439], ["O", 0.1579, 0.5251, 0.6344], ["O", 0.0144, 0.3006, 0.5267], ["Al", 0.6087, 0.2739, 0.9347], ["O", 0.7409, 0.3824, 0.955], ["Al", 0.2869, 0.4506, 0.6113], ["O", 0.8865, 0.9532, 0.557], ["O", 0.0942, 0.0862, 0.9768], ["Ta", 0.5746, 0.8456, 0.8937]]}, "definitions": "The barrier for holes is the channel's valence edge less the insulator's, and that for electrons is the insulator's conduction edge less the channel's. By our own rule, the glass's valence edge passes over one filled level for every 20 anions, which in oxides usually puts it 0.2 to 0.7 eV under the highest, and with nitrogen can put it further. Its conduction edge passes over up to as many empty levels that are spread over fewer than ten atoms.", "run_times": ["r²SCAN and HSE06 on the channel's crystal in our DFT code (8 atoms): 49 s on 16 vCPUs (AMD EPYC).", "melt, quench and vibrations of the glass with PET-MAD, 6 runs (119 atoms): 1,177 to 2,408 s each on 4 vCPUs (AMD EPYC, Intel Xeon).", "r²SCAN relaxation of the glass in our DFT code, 6 runs (119 atoms): 113 to 443 s each on 16 vCPUs (AMD EPYC, Intel Xeon).", "levels of the glass in our DFT code, once with HSE06 and twice with dielectric-dependent PBE0, 6 runs (119 atoms): 193 to 352 s each on 16 vCPUs (AMD EPYC, Intel Xeon).", "melt and quench of the insulator on the channel with PET-MAD, 10 runs (235 atoms): 700 to 1,373 s each on 16 vCPUs (AMD EPYC, Intel Xeon).", "r²SCAN relaxation of the stack in our DFT code, 10 runs (235 atoms): 227 to 734 s each on 16 vCPUs (Intel Xeon)."]}